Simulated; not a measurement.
{"formula": "C6H24Br2N4O2", "space_group": "P2_1/c", "property": "orbital make-up of the electronic states", "method": {"name": "r²SCAN+rVV10, with Löwdin's projections of the states", "program": "our DFT code", "known_error": "In our tests on 61 crystals, our DFT code and VASP agreed within 0.05 eV on a centre and 1 point on a share nine times in ten, but another choice of orbitals often changes a share by 10 to 60% of itself, and typically moves a centre by 0.1 eV, or by 0.3 for an early metal's d and 0.7 for a metal's p."}, "notes": ["Our DFT code projects the states on free atoms' orbitals, made orthogonal by Löwdin's method, and our own script averages over energy, so counts and shares are approximate.", "A shell's centre is the mean energy of the middle 80% of its filled states, over all its element's atoms, and its marks are the means around their 10% and 90% points. Its count includes its share of the bonds, so a formally empty shell has one too.", "What a shell has below the lowest energy that is counted, as in the 2s bands of N, O and F, is left out, so its count can be short.", "Energies are from the valence-band top, and states are counted down to −12 eV. A shell may have gaps between its marks, so its centre is a mean and needn't be a level. Weight in a distant band can pull a mark far out, and the centre too.", "The shares of the highest filled and the lowest empty state are means over any states that are degenerate with them. Those within 0.3 eV can differ, since a flatter band nearby can outweigh that state.", "These states are calculated without spin–orbit coupling, which would split Br 4p.", "The remaining notes are on the crystal's structure and ground state.", "In a crystal of molecules, the gap in r²SCAN+rVV10 was typically 35 to 45% narrower than by G₀W₀ in our tests."], "caution": "Some of these results are doubtful; see the notes after them.", "structure": {"cell": {"a": 4.596, "b": 10.77, "c": 13.252, "beta": 91.74}, "sites": [["C", "4e", 0.0824, 0.1027, 0.3126], ["C", "4e", 0.0969, 0.5123, 0.4558], ["C", "4e", 0.1026, 0.5707, 0.2804], ["H", "4e", -0.011, 0.6503, 0.0377], ["H", "4e", 0.1962, 0.1235, 0.1183], ["H", "4e", 0.2231, 0.0253, 0.3355], ["H", "4e", 0.2153, 0.1851, 0.3004], ["H", "4e", 0.2227, 0.071, 0.9383], ["H", "4e", 0.242, 0.5562, 0.0874], ["H", "4e", 0.2541, 0.5863, 0.4752], ["H", "4e", 0.2298, 0.0128, 0.7656], ["H", "4e", 0.2384, 0.7093, 0.1222], ["H", "4e", 0.2559, 0.6466, 0.2978], ["H", "4e", 0.2819, 0.5814, 0.6613], ["H", "4e", 0.4268, 0.6643, 0.7482], ["O", "4e", 0.384, 0.6632, 0.6758], ["N", "4e", 0.0809, 0.0449, 0.134], ["N", "4e", 0.1112, 0.6312, 0.1028], ["Br", "4e", 0.3925, 0.1625, 0.5809]], "relaxed_in": "r²SCAN+rVV10", "starting_structure": "a measured one from the Crystallography Open Database"}, "values": {"filled_shells": {"C 2p": {"electrons_per_atom": 2.9, "centre_eV": -5.14, "lower_mark_eV": -8.7, "upper_mark_eV": -2.8}, "H 1s": {"electrons_per_atom": 0.6, "centre_eV": -5.86, "lower_mark_eV": -9.7, "upper_mark_eV": -2.4}, "O 2p": {"electrons_per_atom": 5.0, "centre_eV": -3.83, "lower_mark_eV": -7.7, "upper_mark_eV": -1.4}, "N 2p": {"electrons_per_atom": 3.8, "centre_eV": -6.08, "lower_mark_eV": -9.3, "upper_mark_eV": -0.6}, "Br 4p": {"electrons_per_atom": 5.7, "centre_eV": -0.81, "lower_mark_eV": -1.3, "upper_mark_eV": -0.4}}, "shares_within_0.3_eV_of_the_valence_band_top_percent": {"Br 4p": 38, "N 2p": 36, "H 1s": 11, "O 2p": 7, "C 2p": 5, "the rest": 4}, "shares_within_0.3_eV_of_the_conduction_band_bottom_percent": {"H 1s": 42, "C 2p": 12, "N 2p": 2, "O 2p": 1, "Br 4p": 1, "the rest": 42}, "shares_of_the_highest_filled_state_percent": {"Br 4p": 38, "N 2p": 32, "H 1s": 12, "O 2p": 7, "C 2p": 7, "the rest": 3}, "shares_of_the_lowest_empty_state_percent": {"H 1s": 41, "C 2p": 12, "N 2p": 3, "O 2p": 1, "the rest": 43}}, "ground_state": {"method": "r²SCAN+rVV10", "program": "our DFT code", "energy_above_hull_meV_per_atom": 80, "magnetic_order": "none"}, "notes_on_the_results": {"notes": ["The rest of the states lies in shells that aren't named, such as most elements' outer s, or in no orbital, as between the atoms. At the conduction-band bottom it is so large that the named shells are a poor description."]}, "run_times": {"this_property": ["Our DFT code, r²SCAN+rVV10 single point with density of states (76 atoms, 54 k-points, 360-point k-mesh for the density of states): 99 s on 16 vCPUs (AMD EPYC)."]}}